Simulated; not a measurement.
{"formula": "TiPd6Au5", "space_group": "Cmmm", "property": "relaxed structure and formation energy", "method": {"name": "r²SCAN", "program": "dft", "known_error": "On alloys and other crystals with few anions or none in our tests, it missed measured formation enthalpies by 0.05 eV per atom and volumes by 1.5% on average. Its competing phases and elements may have used any of our builds. Put on one zero, their energies agreed within 0.13 meV per atom in nine of ten, but about one magnetic run in fifty ended in another state."}, "notes": ["A learned potential took the relaxation's first steps, and DFT finished it. No distortion of lower symmetry was looked for, except any that an order of spins or orbitals brings, so the crystal may be unstable against one.", "The values with spin–orbit coupling rest on a further run, with no atom moved. All the others leave it out.", "The hull is built from a list of measured and predicted phases of these elements, in the same method. Most of those were relaxed by a learned potential and then loosely by DFT, which in a few left the potential's cell as it was.", "In our tests the cohesive energies of 22 transition metals missed by 0.4 eV per atom on average, and a compound carries its elements' errors in proportion.", "The states at the Fermi level are averaged over about 0.1 eV.", "A label such as Pd1 counts that element's sites, in the structure's order.", "The formation energy is relative to ω-Ti (lower in r²SCAN than its usual form), fcc Pd (ferromagnetic in r²SCAN, unlike the real metal; the moments lower that metal by about 10 meV per Pd atom) and fcc Au.", "Our list of phases has no other structure of this formula, so none was compared."], "values": {"formation_energy_eV_per_atom": -0.308, "energy_above_hull_meV_per_atom": 0, "cohesive_energy_eV_per_atom": 4.17, "band_gap_eV": 0.0, "states_at_fermi_level_per_eV_per_atom": 0.39, "unenhanced_sommerfeld_coefficient_mJ_per_K2_per_mol_of_atoms": 0.93, "density_g_per_cm3": 14.52, "volume_Å3_per_atom": 15.92, "magnetic_order": "none", "formation_energy_with_spin_orbit_eV_per_atom": -0.316, "band_gap_with_spin_orbit_eV": 0.0, "states_at_fermi_level_with_spin_orbit_per_eV_per_atom": 0.4, "dimensions_of_bonding": 3, "is_polar": false, "nearest_neighbours_Å": {"Pd–Au": 2.72, "Ti–Pd": 2.73}, "neighbours": {"Ti": "8 Pd at 2.73 Å and 4 Au at 2.86 Å [cuboctahedron]", "Pd1": "6 Au (2 at 2.72, 2 at 2.87 and 2 at 2.88 Å), 2 Ti at 2.73 Å and 4 Pd at 2.83 Å [cuboctahedron]", "Pd2": "1 Ti at 2.73 Å, 7 Au at 2.77 to 2.88 Å and 4 Pd (2 at 2.83 and 2 at 2.94 Å) [cuboctahedron]", "Au1": "8 Pd (4 at 2.80 and 4 at 2.88 Å) and 4 Au at 2.86 Å [cuboctahedron]", "Au2": "8 Pd (2 at 2.72, 4 at 2.77 and 2 at 2.82 Å), 2 Ti at 2.86 Å and 2 Au at 2.89 Å [cuboctahedron]", "Au3": "8 Pd (4 at 2.84, 2 at 2.87 and 2 at 2.88 Å) and 4 Au (2 at 2.86 and 2 at 2.89 Å) [cuboctahedron]"}, "lowest_mixture_of_other_formulas": [{"formula": "TiPd5Au2", "space_group": "I4/mmm", "share_of_atoms": 0.619, "formation_energy_eV_per_atom": -0.4, "structure_is_by_analogy": true}, {"formula": "Pd3Au8", "space_group": "C2/m", "share_of_atoms": 0.327, "formation_energy_eV_per_atom": -0.099, "structure_is_from": "Alexandria"}, {"formula": "TiPd4Au4", "space_group": "I4/mmm", "share_of_atoms": 0.054, "formation_energy_eV_per_atom": -0.354, "structure_is_by_analogy": true}], "energy_above_that_mixture_meV_per_atom": -9}, "structure": {"cell": {"a": 4.061, "b": 12.172, "c": 7.731}, "sites": [["Ti", "2a", 0, 0, 0], ["Pd", "4l", 0, 0.5, 0.2365], ["Pd", "8n", 0, 0.1624, 0.2435], ["Au", "2d", 0, 0, 0.5], ["Au", "4i", 0, 0.3344, 0], ["Au", "4j", 0, 0.3345, 0.5]], "relaxed_in": "r²SCAN", "before_relaxation": {"source": "a calculated one from the Alexandria database", "space_group": "Cmmm", "cell": {"a": 4.095, "b": 12.216, "c": 7.859}, "sites": [["Ti", "2a", 0, 0, 0], ["Pd", "4l", 0, 0.5, 0.237], ["Pd", "8n", 0, 0.1626, 0.2433], ["Au", "2d", 0, 0, 0.5], ["Au", "4i", 0, 0.3349, 0], ["Au", "4j", 0, 0.3341, 0.5]]}}, "notes_on_the_results": {"notes": ["The relaxed crystal is itself among the listed phases, one from Alexandria.", "No lower state came from starting with parallel or opposed spins."]}, "run_times": {"relaxation_and_ground_state": ["The learned potential PET-MAD, first guess at the structure, which DFT may not use (12 atoms): 17 s on 4 vCPUs (AMD EPYC).", "r²SCAN single point, 6 runs (12 atoms): from 14 s (162 k-points, light settings) to 24 s (162 k-points, spin-polarised, light settings) on 4 vCPUs (AMD EPYC), summing to 2.0 min.", "r²SCAN single point, 5 runs: from 14 s (12 atoms, 480 k-points) to 29 s (24 atoms, 96 k-points, spin-polarised, light settings) on 16 vCPUs (AMD EPYC), summing to 1.9 min.", "r²SCAN relaxation (12 atoms, 216 k-points, 6 steps): 16 s on 16 vCPUs (AMD EPYC).", "r²SCAN single point with band energies (12 atoms, 240 k-points, bands at 217 k-points): 19 s on 16 vCPUs (AMD EPYC).", "r²SCAN single point with density of states (12 atoms, 96 k-points, 768-point k-mesh for the density of states): 13 s on 16 vCPUs (AMD EPYC).", "r²SCAN+SOC single point with density of states (12 atoms, 96 k-points, 768-point k-mesh for the density of states): 49 s on 16 vCPUs (AMD EPYC).", "Together these used 66 vCPU-minutes."]}}